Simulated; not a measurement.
{"material": "Zr(0001) on Ta-ended Ta₂N(0001) (ε-Fe₂N structure)", "family": "metal films on ceramics with which they would react", "design": {"metal": "Zr(0001)", "substrate": "Ta2N(0001):Ta"}, "interface": "Zr(0001) on Ta-ended Ta₂N(0001) (ε-Fe₂N structure)", "metal_structure": "hcp", "model": "A clean film on a clean face, at 0 K. It is strained to a common cell with at least six of its atoms to a layer, and never to a smaller one or a multiple of that, even where the two lattices match, so it usually meets the face at many different sites. The work of adhesion is the work to part them, or twice the metal's surface energy if that is less. The contact angle follows from it by the Young–Dupré equation.", "method": "r²SCAN+rVV10 with PAW at 450 eV, in the DFT code. The learned potential PET-MAD searched for the face's reconstruction and the film's placing, and DFT relaxed the lowest that it found, with the ceramic's lower half held and the film's outer layers rigid. There is no dipole correction. Each material's crystal and surface energy, and an insulator's band edges, were calculated once beforehand, and aren't among this design's timed runs.", "check_against_measurements": {"summary": "This method failed its check. On 45 pairs that would react, changes in the work of adhesion were 1.3 J/m² from those of liquid drops, mostly read at second hand, where 0.45 was allowed and predicting none gives 0.94. Under half of the large changes had the right sign. The drops' works were divided by 0.78, for temperature. A real drop lies on the products of its reaction, while this film lies on the unreacted crystal. The angle was not scored, and the height and any barrier are unchecked.", "properties": {}}, "warnings": ["This face's ending names its highest atoms, or an ionic crystal's highest cation, which needn't make up its whole outer plane."], "work_of_adhesion_J_per_m2": 3.9, "work_to_part_J_per_m2": 4.61, "work_to_part_before_sides_relax_J_per_m2": 4.85, "work_to_part_by_PET_MAD_J_per_m2": 4.31, "given_back_as_sides_relax_J_per_m2": {"film": 0.16, "ceramic": 0.09}, "contact_angle_degrees": 0, "metal_surface_energy_J_per_m2": 1.95, "ceramic_surface_energy_mean_of_both_faces_J_per_m2": 3.24, "first_layer_above_highest_ceramic_atom_angstrom": 2.39, "first_layer_to_nearest_ceramic_atom": {"Zr–Ta": {"least_angstrom": 2.91, "mean_angstrom": 2.95, "film_atoms": 16, "film_atoms_near_the_least": 16, "near_means_within_angstrom": 0.35}, "Zr–N": {"least_angstrom": 3.68, "mean_angstrom": 4.21, "film_atoms": 16, "film_atoms_near_the_least": 5, "near_means_within_angstrom": 0.35}}, "in_the_top_angstrom_of_a_cell_of_the_bare_face": "3 Ta", "area_angstrom2": 144.8, "film_principal_strains": [0.0604, -0.0574], "angle_as_laid_between_film_shortest_in_plane_bond_and_face_shortest_repeat_degrees": 27.0, "k_mesh": [5, 1, 1], "crystals": ["Ta₂N is indexed in P-31m, with a = 5.279 Å, c = 4.921 Å, as DFT relaxed it. It started from the Materials Project's entry mp-1079438, which PET-MAD relaxed first."], "structure_relaxed_by_PET_MAD": {"cell_angstrom": [[5.279, 0.0, 0.0], [0.0, 27.43, 0.0], [0.0, 0.0, 29.586]], "elements": ["Ta", "Ta", "Ta", "Ta", "Ta", "Ta", "Ta", "Ta", "Ta", "Ta", "Ta", "Ta", "Ta", "Ta", "Ta", "Ta", "Ta", "Ta", "N", "N", "N", "N", "N", "N", "Ta", "Ta", "Ta", "Ta", "Ta", "Ta", "Ta", "Ta", "Ta", "Ta", "Ta", "Ta", "Ta", "Ta", "Ta", "Ta", "Ta", "Ta", "N", "N", "N", "N", "N", "N", "N", "N", "N", "N", "N", "N", "Ta", "Ta", "Ta", "Ta", "Ta", "Ta", "Ta", "Ta", "Ta", "Ta", "Ta", "Ta", "Ta", "Ta", "Ta", "Ta", "Ta", "Ta", "N", "N", "N", "N", "N", "N", "Ta", "Ta", "Ta", "Ta", "Ta", "Ta", "Ta", "Ta", "Ta", "Ta", "Ta", "Ta", "Ta", "Ta", "Ta", "Ta", "Ta", "Ta", "N", "N", "N", "N", "N", "N", "N", "N", "N", "N", "N", "N", "Zr", "Zr", "Zr", "Zr", "Zr", "Zr", "Zr", "Zr", "Zr", "Zr", "Zr", "Zr", "Zr", "Zr", "Zr", "Zr", "Zr", "Zr", "Zr", "Zr", "Zr", "Zr", "Zr", "Zr", "Zr", "Zr", "Zr", "Zr", "Zr", "Zr", "Zr", "Zr", "Zr", "Zr", "Zr", "Zr", "Zr", "Zr", "Zr", "Zr", "Zr", "Zr", "Zr", "Zr", "Zr", "Zr", "Zr", "Zr", "Zr", "Zr", "Zr", "Zr", "Zr", "Zr", "Zr", "Zr", "Zr", "Zr", "Zr", "Zr", "Zr", "Zr", "Zr", "Zr"], "positions_angstrom": [[1.664, 15.248, 13.839], [4.476, 19.824, 13.833], [1.703, 6.132, 13.813], [4.149, 10.662, 13.805], [1.992, 24.452, 13.83], [4.509, 1.603, 13.817], [4.411, 16.723, 13.824], [1.911, 21.277, 13.819], [4.22, 7.628, 13.828], [1.566, 12.211, 13.794], [4.617, 25.876, 13.832], [1.782, 3.068, 13.856], [1.827, 18.216, 13.818], [4.609, 22.821, 13.777], [1.548, 9.152, 13.899], [4.268, 13.688, 13.87], [1.94, 0.092, 13.772], [4.407, 4.657, 13.835], [0.026, 18.273, 12.576], [2.738, 22.856, 12.574], [-0.107, 9.154, 12.589], [2.568, 13.713, 12.578], [0.079, 0.024, 12.572], [2.63, 4.593, 12.576], [0.862, 16.797, 11.338], [3.545, 21.358, 11.341], [0.825, 7.638, 11.379], [3.472, 12.223, 11.357], [0.908, 25.918, 11.356], [3.502, 3.049, 11.381], [3.477, 15.233, 11.373], [0.881, 19.813, 11.368], [3.484, 6.064, 11.336], [0.825, 10.644, 11.368], [3.552, 24.374, 11.347], [0.889, 1.503, 11.327], [3.545, 18.302, 11.364], [0.957, 22.868, 11.375], [3.482, 9.14, 11.332], [0.858, 13.728, 11.336], [3.584, -0.006, 11.37], [0.883, 4.558, 11.358], [2.642, 16.772, 10.112], [5.305, 21.346, 10.11], [2.605, 7.614, 10.11], [5.258, 12.19, 10.112], [2.661, 25.912, 10.109], [5.267, 3.05, 10.11], [-0.024, 15.25, 10.11], [2.643, 19.815, 10.112], [-0.005, 6.094, 10.114], [2.611, 10.677, 10.112], [0.028, 24.382, 10.109], [2.661, 1.519, 10.109], [1.76, 15.238, 8.859], [4.4, 19.81, 8.859], [1.76, 6.095, 8.859], [4.4, 10.667, 8.859], [1.76, 24.382, 8.859], [4.4, 1.523, 8.859], [4.4, 16.764, 8.859], [1.76, 21.335, 8.859], [4.4, 7.62, 8.859], [1.76, 12.192, 8.859], [4.4, 25.907, 8.859], [1.76, 3.049, 8.859], [1.759, 18.287, 8.859], [4.398, 22.858, 8.859], [1.759, 9.143, 8.859], [4.398, 13.715, 8.859], [1.759, 0.0, 8.859], [4.398, 4.572, 8.859], [0.0, 18.286, 7.675], [2.64, 22.858, 7.675], [0.0, 9.143, 7.675], [2.64, 13.715, 7.675], [0.0, 27.43, 7.675], [2.64, 4.571, 7.675], [0.904, 16.722, 6.427], [3.543, 21.293, 6.427], [0.904, 7.578, 6.427], [3.543, 12.15, 6.427], [0.904, 25.865, 6.427], [3.543, 3.007, 6.427], [3.543, 15.279, 6.427], [0.903, 19.851, 6.427], [3.543, 6.136, 6.427], [0.903, 10.707, 6.427], [3.543, 24.422, 6.427], [0.903, 1.564, 6.427], [3.474, 18.287, 6.427], [0.834, 22.858, 6.427], [3.474, 9.143, 6.427], [0.834, 13.715, 6.427], [3.474, -0.0, 6.427], [0.834, 4.572, 6.427], [2.64, 16.763, 5.5], [0.001, 21.335, 5.5], [2.64, 7.62, 5.5], [0.001, 12.191, 5.5], [2.64, 25.906, 5.5], [0.001, 3.048, 5.5], [0.0, 15.239, 5.5], [2.64, 19.81, 5.5], [0.0, 6.095, 5.5], [2.64, 10.667, 5.5], [0.0, 24.382, 5.5], [2.64, 1.524, 5.5], [8.394, 12.411, 16.332], [5.763, 10.728, 16.303], [8.374, 15.828, 16.344], [5.757, 14.17, 16.356], [8.316, 19.2, 16.344], [5.709, 17.509, 16.36], [8.268, 22.614, 16.311], [5.642, 20.899, 16.336], [8.256, 26.181, 16.286], [5.605, 24.347, 16.294], [8.329, 29.595, 16.357], [5.665, 27.914, 16.319], [8.378, 32.969, 16.352], [5.712, 31.276, 16.366], [8.428, 36.371, 16.349], [5.758, 34.661, 16.323], [5.036, 12.408, 18.942], [7.677, 10.688, 18.942], [5.019, 15.842, 18.957], [7.674, 14.123, 18.951], [4.997, 19.264, 18.942], [7.647, 17.55, 18.95], [4.978, 22.694, 18.908], [7.627, 20.982, 18.926], [4.98, 26.118, 18.895], [7.618, 24.406, 18.894], [5.004, 29.539, 18.943], [7.629, 27.823, 18.92], [5.021, 32.977, 18.955], [7.654, 31.259, 18.954], [5.044, 36.406, 18.938], [7.671, 34.682, 18.951], [8.364, 12.403, 21.517], [5.724, 10.689, 21.517], [8.364, 15.832, 21.517], [5.724, 14.118, 21.517], [8.364, 19.261, 21.517], [5.724, 17.546, 21.517], [8.364, 22.69, 21.517], [5.724, 20.975, 21.517], [8.364, 26.118, 21.517], [5.724, 24.404, 21.517], [8.364, 29.547, 21.517], [5.724, 27.833, 21.517], [8.364, 32.976, 21.517], [5.724, 31.261, 21.517], [8.364, 36.405, 21.517], [5.724, 34.69, 21.517], [4.844, 12.403, 24.086], [7.484, 10.689, 24.086], [4.844, 15.832, 24.086], [7.484, 14.118, 24.086], [4.844, 19.261, 24.086], [7.484, 17.546, 24.086], [4.844, 22.69, 24.086], [7.484, 20.975, 24.086], [4.844, 26.118, 24.086], [7.484, 24.404, 24.086], [4.844, 29.547, 24.086], [7.484, 27.833, 24.086], [4.844, 32.976, 24.086], [7.484, 31.262, 24.086], [4.844, 36.405, 24.086], [7.484, 34.69, 24.086]]}, "structure_relaxed_by_DFT": {"cell_angstrom": [[5.279, 0.0, 0.0], [0.0, 27.43, 0.0], [0.0, 0.0, 29.586]], "elements": ["Ta", "Ta", "Ta", "Ta", "Ta", "Ta", "Ta", "Ta", "Ta", "Ta", "Ta", "Ta", "Ta", "Ta", "Ta", "Ta", "Ta", "Ta", "N", "N", "N", "N", "N", "N", "Ta", "Ta", "Ta", "Ta", "Ta", "Ta", "Ta", "Ta", "Ta", "Ta", "Ta", "Ta", "Ta", "Ta", "Ta", "Ta", "Ta", "Ta", "N", "N", "N", "N", "N", "N", "N", "N", "N", "N", "N", "N", "Ta", "Ta", "Ta", "Ta", "Ta", "Ta", "Ta", "Ta", "Ta", "Ta", "Ta", "Ta", "Ta", "Ta", "Ta", "Ta", "Ta", "Ta", "N", "N", "N", "N", "N", "N", "Ta", "Ta", "Ta", "Ta", "Ta", "Ta", "Ta", "Ta", "Ta", "Ta", "Ta", "Ta", "Ta", "Ta", "Ta", "Ta", "Ta", "Ta", "N", "N", "N", "N", "N", "N", "N", "N", "N", "N", "N", "N", "Zr", "Zr", "Zr", "Zr", "Zr", "Zr", "Zr", "Zr", "Zr", "Zr", "Zr", "Zr", "Zr", "Zr", "Zr", "Zr", "Zr", "Zr", "Zr", "Zr", "Zr", "Zr", "Zr", "Zr", "Zr", "Zr", "Zr", "Zr", "Zr", "Zr", "Zr", "Zr", "Zr", "Zr", "Zr", "Zr", "Zr", "Zr", "Zr", "Zr", "Zr", "Zr", "Zr", "Zr", "Zr", "Zr", "Zr", "Zr", "Zr", "Zr", "Zr", "Zr", "Zr", "Zr", "Zr", "Zr", "Zr", "Zr", "Zr", "Zr", "Zr", "Zr", "Zr", "Zr"], "positions_angstrom": [[1.698, 15.225, 13.805], [4.478, 19.793, 13.808], [1.678, 6.154, 13.762], [4.1, 10.672, 13.772], [1.995, 24.449, 13.794], [4.509, 1.644, 13.768], [4.423, 16.651, 13.773], [1.905, 21.236, 13.772], [4.181, 7.616, 13.784], [1.561, 12.171, 13.76], [4.619, 25.881, 13.804], [1.784, 3.072, 13.818], [1.864, 18.177, 13.773], [4.619, 22.782, 13.737], [1.52, 9.149, 13.882], [4.334, 13.643, 13.801], [1.95, 0.121, 13.742], [4.436, 4.676, 13.784], [0.034, 18.258, 12.565], [2.737, 22.844, 12.56], [-0.117, 9.148, 12.582], [2.58, 13.698, 12.564], [0.083, 0.029, 12.561], [2.633, 4.593, 12.56], [0.872, 16.776, 11.339], [3.557, 21.342, 11.34], [0.842, 7.616, 11.393], [3.484, 12.202, 11.354], [0.928, 25.897, 11.369], [3.512, 3.032, 11.383], [3.486, 15.244, 11.377], [0.895, 19.824, 11.38], [3.498, 6.077, 11.342], [0.841, 10.659, 11.384], [3.573, 24.389, 11.359], [0.902, 1.512, 11.332], [3.53, 18.3, 11.378], [0.942, 22.864, 11.381], [3.465, 9.14, 11.34], [0.837, 13.725, 11.357], [3.568, -0.01, 11.382], [0.863, 4.552, 11.368], [2.645, 16.772, 10.116], [5.31, 21.34, 10.117], [2.609, 7.614, 10.115], [5.264, 12.187, 10.119], [2.667, 25.904, 10.118], [5.27, 3.045, 10.113], [-0.022, 15.242, 10.113], [2.646, 19.811, 10.118], [-0.002, 6.091, 10.119], [2.61, 10.67, 10.114], [0.034, 24.383, 10.118], [2.664, 1.514, 10.114], [1.76, 15.238, 8.859], [4.4, 19.81, 8.859], [1.76, 6.095, 8.859], [4.4, 10.667, 8.859], [1.76, 24.382, 8.859], [4.4, 1.523, 8.859], [4.4, 16.764, 8.859], [1.76, 21.335, 8.859], [4.4, 7.62, 8.859], [1.76, 12.192, 8.859], [4.4, 25.907, 8.859], [1.76, 3.049, 8.859], [1.759, 18.287, 8.859], [4.398, 22.858, 8.859], [1.759, 9.143, 8.859], [4.398, 13.715, 8.859], [1.759, 0.0, 8.859], [4.398, 4.572, 8.859], [0.0, 18.286, 7.675], [2.64, 22.858, 7.675], [0.0, 9.143, 7.675], [2.64, 13.715, 7.675], [0.0, 27.43, 7.675], [2.64, 4.571, 7.675], [0.904, 16.722, 6.427], [3.543, 21.293, 6.427], [0.904, 7.578, 6.427], [3.543, 12.15, 6.427], [0.904, 25.865, 6.427], [3.543, 3.007, 6.427], [3.543, 15.279, 6.427], [0.903, 19.851, 6.427], [3.543, 6.136, 6.427], [0.903, 10.707, 6.427], [3.543, 24.422, 6.427], [0.903, 1.564, 6.427], [3.474, 18.287, 6.427], [0.834, 22.858, 6.427], [3.474, 9.143, 6.427], [0.834, 13.715, 6.427], [3.474, -0.0, 6.427], [0.834, 4.572, 6.427], [2.64, 16.763, 5.5], [0.001, 21.335, 5.5], [2.64, 7.62, 5.5], [0.001, 12.191, 5.5], [2.64, 25.906, 5.5], [0.001, 3.048, 5.5], [0.0, 15.239, 5.5], [2.64, 19.81, 5.5], [0.0, 6.095, 5.5], [2.64, 10.667, 5.5], [0.0, 24.382, 5.5], [2.64, 1.524, 5.5], [8.39, 12.485, 16.263], [5.776, 10.753, 16.243], [8.324, 15.86, 16.307], [5.74, 14.213, 16.322], [8.254, 19.206, 16.303], [5.639, 17.562, 16.277], [8.167, 22.601, 16.228], [5.562, 20.883, 16.297], [8.134, 26.181, 16.212], [5.475, 24.31, 16.206], [8.253, 29.602, 16.314], [5.565, 27.888, 16.248], [8.334, 32.93, 16.282], [5.668, 31.265, 16.32], [8.459, 36.397, 16.294], [5.744, 34.664, 16.263], [5.08, 12.419, 18.862], [7.736, 10.711, 18.863], [5.048, 15.857, 18.878], [7.712, 14.134, 18.876], [5.015, 19.24, 18.872], [7.657, 17.545, 18.874], [4.984, 22.698, 18.83], [7.652, 20.978, 18.852], [4.988, 26.101, 18.808], [7.624, 24.404, 18.8], [5.035, 29.536, 18.866], [7.642, 27.809, 18.836], [5.051, 32.986, 18.864], [7.683, 31.279, 18.88], [5.107, 36.405, 18.862], [7.72, 34.676, 18.862], [8.327, 12.401, 21.436], [5.688, 10.687, 21.436], [8.327, 15.83, 21.436], [5.688, 14.116, 21.436], [8.327, 19.259, 21.436], [5.688, 17.544, 21.436], [8.327, 22.688, 21.436], [5.688, 20.973, 21.436], [8.327, 26.116, 21.436], [5.688, 24.402, 21.436], [8.327, 29.545, 21.436], [5.688, 27.831, 21.436], [8.327, 32.974, 21.436], [5.688, 31.259, 21.436], [8.327, 36.403, 21.436], [5.688, 34.688, 21.436], [4.808, 12.401, 24.005], [7.447, 10.687, 24.005], [4.808, 15.83, 24.005], [7.447, 14.116, 24.005], [4.808, 19.259, 24.005], [7.447, 17.544, 24.005], [4.808, 22.688, 24.005], [7.447, 20.973, 24.005], [4.808, 26.116, 24.005], [7.447, 24.402, 24.005], [4.808, 29.545, 24.005], [7.447, 27.831, 24.005], [4.808, 32.974, 24.005], [7.447, 31.26, 24.005], [4.808, 36.403, 24.005], [7.447, 34.688, 24.005]]}, "work_of_adhesion_is_capped": "The calculated work to part is larger than the metal's own work of cohesion, so the work of adhesion is the latter. The work to part is the interface's, and a margin of under about 0.1 J/m² doesn't settle which would break first.", "notes_on_the_results": {"warnings": ["By PET-MAD's energies of known phases, these two would react, by 0.23 eV an atom. This is their contact before any new phase has grown."]}, "run_times": ["search of a film's placings with PET-MAD (172 atoms): 111 s on 16 vCPUs (AMD EPYC).", "r²SCAN+rVV10 relaxation of a slab, 5 runs (64 to 172 atoms): 194 to 1,167 s each on 16 vCPUs (AMD EPYC, Intel Xeon)."]}